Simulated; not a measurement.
{"formula": "V6GaAs", "space_group": "Pm-3", "property": "magnetocrystalline anisotropy and orbital moments", "method": {"name": "r²SCAN with spin–orbit coupling, by second variation with a local stand-in for r²SCAN's exchange–correlation kernel in the spins' response", "program": "dft", "known_error": "We haven't tested its orbital moments against measurements."}, "notes": ["Orbital moments are means over a site's atoms, within atomic spheres, in second variation, and positive where parallel to the atom's spin.", "The finest k-mesh has 432 points, with 69 empty bands and a smearing of 0.1 eV."], "caution": "The crystal's structure or ground state is in some doubt; see the notes after the results.", "values": {"anisotropy_constant_MJ_per_m3": null, "spin_magnetisation_T": 0.13, "orbital_moments_μB": {"spins along a": {"V": -0.003}}}, "structure": {"cell": {"a": 4.732}, "sites": [["V", "6f", 0.2533, 0, 0.5], ["Ga", "1a", 0, 0, 0], ["As", "1b", 0.5, 0.5, 0.5]], "relaxed_in": "r²SCAN", "starting_structure": "a calculated one, made by putting other elements into a structure from the Materials Project or the Crystallography Open Database and relaxing it with the learned potential PET-OMat"}, "ground_state": {"method": "r²SCAN", "program": "dft", "energy_above_hull_meV_per_atom": 26, "magnetic_order": "ferromagnetic", "kind_of_order_is_decided_in_this_method": false}, "notes_on_the_results": {"notes": ["Spin–orbit coupling is added to the collinear state by second variation. In r²SCAN the spin moments within atomic spheres are V 0.14 μB.", "The crystal and its order are cubic, so to second order in the coupling no direction is favoured. The fourth-order constant that is left isn't calculated. In a metal it is usually some hundredths of a MJ/m³, but can be much more where an atom has a large orbital moment.", "The remaining notes are on the crystal's structure and ground state.", "The magnetic order is undecided, since the lowest states are too close to rank with confidence. DFT often gives a metal weak moments that the real one lacks, so this one's may not be real."]}, "run_times": {"this_property": ["r²SCAN single point with force-theorem magnetic anisotropy (8 atoms, 432 k-points, spin-polarised): 48 s on 4 vCPUs (AMD EPYC)."]}}